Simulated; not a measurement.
{"formula": "CdGaSbSe", "space_group": "R3m", "property": "point defect", "of": {"defect": "O on Sb's site"}, "method": {"name": "r²SCAN+rVV10 supercell at one k-point, searched from several starting structures in PBEsol, corrected for its size, and set against HSE06's band edges", "program": "VASP 6.6.1, with our DFT code for the band edges and the permittivity, and pydefect 0.10.1 for the correction"}, "notes": ["Charges from +1 to −3 were calculated, in a supercell of 48 atoms whose images lie 11.4 Å apart. There, at one mean-value k-point, away from Γ, VASP relaxed 20 defect structures with PBEsol, and then, with r²SCAN+rVV10, the best at each charge that the defect held. A relaxation stops, often at its first step in the second functional, once it is predicted to gain under 4 meV more in the first or 8 meV in the second, and that gain is counted. One that runs out of steps may have up to 50 meV left. The size correction (after Kumagai and Oba) uses a static permittivity of 12.5 to 12.9 by axis.", "O₂ is taken as no richer than at 1000 K and 1 bar, and all else is at 0 K.", "The remaining notes are on the crystal's structure and ground state.", "Without spin–orbit coupling, a narrow gap in r²SCAN+rVV10 of a compound of Sb, Te, Hg or Tl can be too wide as well as too narrow.", "With spin–orbit coupling a gap in r²SCAN+rVV10 is usually too narrow, so it needn't be nearer the real one than the gap without."], "caution": "Some of these results are doubtful; see the notes after them.", "values": {"host_band_gap_eV": 0.97, "stable_charges": [1, -1], "transition_levels": [{"charges": "+1/-1", "above_valence_band_eV": 0.64, "below_conduction_band_eV": 0.32}], "formation_energy_with_fermi_level_at_valence_band_top_eV": {"+1": 2.12, "-1": 3.41, "-2": 4.89, "-3": 5.99}, "formation_energy_with_fermi_level_in_mid_gap_eV": 2.6, "growth_for_these_energies": {"favours_the_defect": "most", "chemical_potentials_from_elements_at_0_K_eV": {"O": -3.55, "Sb": -0.37}, "in_equilibrium_with": ["the phases into which the crystal would decompose, in its place", "solid GaSb from the Materials Project", "solid GaO from our own calculations"]}}, "structure": {"cell": {"a": 4.305, "c": 21.238}, "sites": [["Cd", "3a", 0, 0, 0], ["Ga", "3a", 0, 0, 0.4956], ["Sb", "3a", 0, 0, 0.8692], ["Se", "3a", 0, 0, 0.3799]], "relaxed_in": "r²SCAN+rVV10", "starting_structure": "a guess, made by putting other elements into a structure that a learned potential had relaxed, and scaling its cell"}, "ground_state": {"method": "r²SCAN+rVV10", "program": "our DFT code", "energy_above_hull_meV_per_atom": 13, "magnetic_order": "none"}, "notes_on_the_results": {"notes": ["Aligned by the mean electrostatic potential, HSE06's valence-band top lies 0.16 eV below r²SCAN+rVV10's, and its conduction-band bottom 0.21 eV above r²SCAN+rVV10's, whose gap is 0.59 eV with the supercell's settings. These values leave out spin–orbit coupling, which narrows the ground state's gap by 0.20 eV. Unless it is said below, a deep level stays put while those edges move, so its depth changes by that edge's shift.", "The level (+1/−1) takes more than one electron at once (negative U), and there the charge 0 lies 0.32 eV higher by a hydrogen-like estimate.", "At a charge of +1, it has 3 Ga at 2.02 Å, where Sb had 3 Ga at 2.63 Å and 1 Cd at 2.78 Å (of which 1 Cd is now 4.21 Å away), and lies 0.6 Å off the site, and one Cd atom has moved 0.8 Å away from the defect's site. At a charge of −1, it has 3 Ga at 1.96 to 2.04 Å, where Sb had 3 Ga at 2.63 Å and 1 Cd at 2.78 Å (of which 1 Cd is now 3.54 Å away), and lies 0.8 Å off the site, and one Ga atom has moved 1.6 Å towards the defect's site.", "At a charge of −3 it or the atoms near it can rearrange, but the best such structure that was found misses being stable by 0.65 eV where it comes nearest: it has 3 Ga at 1.90 to 2.04 Å, where Sb had 3 Ga at 2.63 Å and 1 Cd at 2.78 Å (of which 1 Cd is now 3.50 Å away), and lies 1.0 Å off the site, and 2 Ga atoms have moved 1.4 to 1.5 Å towards the defect's site.", "These energies put the crystal 13 meV per atom above its competing phases of other formulas, which is within the functional's error, so it is taken as level with them, which narrows the chemical potentials' range or fixes them.", "The size correction reaches 1.6 eV, so the energy at a charge of −3 is less sure. Only the nearest neighbours are listed, so longer bonds may be left out."], "on_the_method": {"known_error": "Twenty donors' levels were 0.15 eV from measured ones on average, but the seven deeper than 0.1 eV were 0.4 off and the worst 1.4; formation energies were 0.5 eV off for Schottky and Frenkel pairs, nearly all in halides, and a like calculation of neutral oxygen vacancies was 0.8 eV off."}}, "run_times": {"this_property": ["Our DFT code, r²SCAN single point, 2 runs (4 atoms): 6 s (108 k-points) and 8 s (392 k-points) on 4 vCPUs (AMD EPYC).", "Our DFT code, r²SCAN single point with band energies, 4 runs (4 atoms, 196 k-points): from 7 s (bands at 21 k-points) to 24 s (bands at 150 k-points) on 4 vCPUs (AMD EPYC), summing to 47 s.", "Our DFT code, HSE06 single point with band energies (4 atoms, 196 k-points, bands at 3 k-points): 65 s on 16 vCPUs (AMD EPYC).", "Our DFT code, r²SCAN single point with band energies (4 atoms, 196 k-points, bands at 4 k-points): 8 s on 4 vCPUs (AMD EPYC).", "Our DFT code, r²SCAN DFPT Γ-point phonons, permittivity and Born charges with their ground state (4 atoms, 392 k-points, further k-points of its own for the field's response): 49 s on 16 vCPUs (AMD EPYC).", "pydefect, finite-size charge corrections, 21 runs: 2 to 3 s each on 4 vCPUs (AMD EPYC), summing to 47 s.", "Its runs, timed or not, include those on the perfect crystal, and any on an element, but not those behind its hull of competing phases."]}}